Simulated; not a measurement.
{"formula": "La5YAs6", "space_group": "C2/m", "property": "band gap", "method": {"name": "HSE06, without phonons or spin–orbit coupling", "program": "dft", "known_error": "In our tests HSE06 closed several narrow gaps, of up to 0.3 eV, and an optical one of 0.75 eV. A zero can also be false where the real crystal has a lower symmetry."}, "caution": "The crystal's structure or ground state is in some doubt; see the notes after the results.", "values": {"band_gap_eV": 0.0}, "structure": {"cell": {"a": 7.492, "b": 12.977, "c": 7.492, "beta": 109.49}, "sites": [["La", "2a", 0, 0, 0], ["La", "4g", 0, 0.3325, 0], ["La", "4h", 0, 0.1664, 0.5], ["Y", "2d", 0, 0.5, 0.5], ["As", "4i", 0.2561, 0, 0.7461], ["As", "8j", 0.2448, 0.337, 0.7454]], "relaxed_in": "r²SCAN+rVV10", "starting_structure": "a calculated one from the Alexandria database"}, "ground_state": {"method": "r²SCAN+rVV10", "program": "dft", "energy_above_hull_meV_per_atom": 13, "band_gap_eV": 0.0, "magnetic_order": "none"}, "notes_on_the_results": {"notes": ["The valence and conduction bands overlap, by at least 0.07 eV.", "The remaining notes are on the crystal's structure and ground state.", "The ground state's bands, in r²SCAN+rVV10, touch or overlap only slightly, and that functional can close a real gap."]}, "run_times": {"this_property": ["HSE06 single point with band energies (12 atoms, 60 k-points, bands at 3 k-points): 28 s on 32 vCPUs (AMD EPYC)."]}}